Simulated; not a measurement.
{"film": "amorphous In–Ga–Zn oxide (In:Ga:Zn = 3:1:2)", "defect": "an oxygen vacancy", "method": "Plane-wave PAW DFT in VASP 6.6.1, with the potentials In_d, Ga_d_GW, Zn, O and H, at 450 eV, in a periodic amorphous cell of about 72 metal atoms, made self-consistent at the one k-point (¼, ¼, ¼). Each run begins with a rough one in PBEsol, which in a charged cell gives a BRMIX warning, as it starts from neutral atoms. Every run is a single point at a structure that r²SCAN relaxed in our DFT code, in a cell that a learned potential had quenched. A defect's structure is a minimum from a search about one site. It needn't be the lowest there, nor its charge the stable one. The cell has one defect for about 100 O, and a uniform background cancels any charge. Its O are matched to the perfect film's by the least movement, which also names any vacant site, and a distance from the defect is from the nearest of that site and its H. The O K edge is the absorption of X-rays by one O's 1s electron, in the dipole approximation, as the mean of three polarisations. The cell is made self-consistent, without spin, with a whole 1s electron or half of one taken from that O and from the cell, in the meta-GGA r²SCAN or LAK. With that density held, the empty levels are found at four special k-points. A line's energy is its level, plus the cost in total energy of the whole hole in the same functional, plus one constant for each method, which puts crystalline ZnO's highest peak at 537.6 eV, the median of seven published spectra, which span 1.1 eV. Lines are Gaussians, 1 eV wide at half height, and there are no vibrations or excitations of a second electron. Everything is for 528 to 548 eV. The edge is where the cross-section first reaches 0.25 Mb, the mean energy is weighted by it, and a peak is a maximum that stands out by 3% of the highest. An initial-state shift is the depth of r²SCAN's 1s level with no hole, less the mean in the perfect cell. For that, the levels of the half of the atoms that lie furthest from the defect are aligned with the perfect cell's. The O is the hydroxyl's, or at a vacancy the one within 4 Å whose level the vacancy changes most, up or down. It's compared with the O at the same site of the perfect film. A film's spectrum would be the mean over all its O. The initial-state shifts aren't corrected for the charged defect's periodic images or background. In, Ga and Zn count as bonded to O within 2.65, 2.35 and 2.5 Å, and to H within 2.45, 2.2 and 2.25, and H to O within 1.3.", "film's_making": "The film is modelled by 7 cubic, periodic and stoichiometric cells of 168 atoms, with no surface and no hydrogen of their own. A learned potential cooled each from a melt, at 10 K/ps from 1,900 to 700 K, at no pressure. 1 more of this film's cells was dropped for beginning to crystallise. r²SCAN relaxed the cells to zero pressure, though a cube keeps a shear stress of about 1 GPa, and aged them: it put a vacancy (neutral, and +2) or a proton at each O, or a hydride beside each metal atom, relaxed, undid that and relaxed again, and kept any form that was over 0.04 eV lower with no O–O or metal–metal bond. A wider search can still find lower ones. A sputtered or ALD film isn't made so, and its structure may differ.", "known_errors": "At three sites in r²SCAN with a whole hole, a 3×3×3 mesh in place of the four k-points changed the cross-section by 1% on average, and moved the edge and peaks by at most 0.1 eV, though a faint peak can come or go. No larger cell was tried, and no second code has repeated a spectrum.", "lab_check": "Six measured peaks of crystalline β-Ga₂O₃, In₂O₃ and Mg(OH)₂ were compared with our nearest ones. On the scale that we had fixed beforehand, from the highest peaks of ZnO and MgO, r²SCAN's with a whole hole were 1.0 eV off on average, or 30% of the peaks' spacing, which misses our bar of 15%. That matched different peaks of MgO, so after seeing the spectra we set the scale here on ZnO alone. On it the miss is 0.5 eV (15%) with a whole hole in either functional, which is no fresh test. Half a hole does as well on the oxides, but gives no separate first peak in the hydroxide. The heights weren't checked, and we found no measured spectrum of a film like these or of a defect.", "series": "O K edges: oxygen vacancies in amorphous In–Ga–Zn oxide (In:Ga:Zn = 3:1:2)", "cell": {"name": "cell 7, site 147", "atoms_with_no_defect": "In36 Ga12 Zn24 O96", "side_Å": 12.89, "film's_density_g/cm³": 6.19}, "charge": "+2", "metals_about_the_vacant_site_in_the_perfect_film": "InGaZn", "atoms_within_4_Å_of_the_defect_or_described_below,_by_their_numbers_in_this_cell,_xyz_in_Å": "the vacant site: 0.00 0.00 0.00; Zn 71: 1.27 0.82 1.04; Ga 44: -1.51 1.27 -0.33; O 131: 0.11 2.05 -0.02; O 89: -1.93 -0.55 -0.49; In 6: -0.92 -2.38 -0.48; O 148: 2.58 -0.51 0.32; O 152: 0.39 0.30 2.65; O 136: 0.67 -1.76 -2.01; O 145: -2.42 1.29 1.29; In 26: 2.19 -2.36 -0.57; In 23: 1.71 -0.18 -2.95; O 114: 2.57 1.39 -1.78; O 101: -2.33 2.01 -1.88; In 16: -1.56 0.69 3.19; O 160: -1.90 -2.81 1.32; O 115: 0.68 -3.66 0.11; In 35: -3.38 -1.24 1.13; O 150: 0.27 1.14 -3.63; O 94: 2.56 2.20 1.76", "about_this_form": ["This form is a minimum in r²SCAN, but not in HSE06. Relaxing it in HSE06 in our DFT code led to another structure, with a move of 0.6 Å. All values here, HSE06's included, are at r²SCAN's structure."], "O": "atom 89", "is": "the most changed O within 4 Å", "neighbours_(and_how_many_O_each_metal_has)": "Ga at 1.88 Å (4 O), In at 2.08 Å (5 O), Zn at 2.16 Å (4 O), In at 2.28 Å (6 O)", "from_the_defect_Å": 2.06, "in_the_perfect_film": "Zn at 1.92 Å (4 O), Ga at 2.06 Å (5 O), In at 2.11 Å (6 O), In at 2.12 Å (6 O)", "moved_from_there_Å": 0.6, "initial-state_shift_in_r²SCAN_eV": 0.49, "of_which_the_change_from_the_perfect_film_eV": 0.67, "absorption_in_the_perfect_film": {"cross-section_in_Mb_at_every_0.5_eV_from_528_eV": {"r²SCAN, whole hole": "0.00 0.00 0.00 0.00 0.00 0.01 0.04 0.10 0.20 0.39 0.68 0.98 0.95 0.76 0.69 0.56 0.44 0.45 0.53 0.64 0.79 0.94 0.96 0.90 0.89 0.85 0.78 0.67 0.56 0.49 0.42 0.39 0.36 0.33 0.31 0.33 0.35 0.34 0.34 0.32 0.30", "r²SCAN, half a hole": "0.00 0.00 0.00 0.00 0.01 0.04 0.08 0.14 0.24 0.39 0.69 0.98 0.97 0.89 0.73 0.55 0.48 0.52 0.57 0.65 0.78 0.94 1.01 1.05 1.08 1.08 1.04 0.93 0.80 0.65 0.57 0.53 0.45 0.40 0.40 0.41 0.42 0.42 0.40 0.37 0.34", "LAK, whole hole": "0.00 0.00 0.00 0.00 0.00 0.02 0.05 0.11 0.22 0.40 0.67 0.93 0.92 0.76 0.68 0.54 0.43 0.44 0.53 0.62 0.75 0.88 0.91 0.85 0.83 0.80 0.74 0.65 0.55 0.49 0.42 0.39 0.36 0.33 0.31 0.33 0.35 0.34 0.33 0.31 0.29"}, "peaks_in_eV_(and_Mb)": {"r²SCAN, whole hole": "533.7 (1.02), 538.8 (0.98), 546.1 (0.35)", "r²SCAN, half a hole": "533.7 (1.01), 540.4 (1.08)", "LAK, whole hole": "533.7 (0.97), 538.8 (0.92), 546.0 (0.35)"}, "edge_eV": {"r²SCAN, whole hole": 532.15, "r²SCAN, half a hole": 532.05, "LAK, whole hole": 532.11}, "mean_energy_eV": {"r²SCAN, whole hole": 538.94, "r²SCAN, half a hole": 539.23, "LAK, whole hole": 538.93}}, "absorption_with_the_defect": {"cross-section_in_Mb_at_every_0.5_eV_from_528_eV": {"r²SCAN, whole hole": "0.00 0.00 0.00 0.00 0.00 0.01 0.05 0.12 0.25 0.45 0.78 1.04 1.06 0.93 0.86 0.82 0.66 0.58 0.65 0.63 0.55 0.54 0.67 0.79 0.71 0.59 0.56 0.58 0.55 0.49 0.43 0.35 0.29 0.26 0.28 0.33 0.35 0.35 0.34 0.35 0.38", "r²SCAN, half a hole": "0.00 0.00 0.00 0.00 0.01 0.03 0.09 0.16 0.28 0.47 0.71 0.95 1.05 1.00 0.97 0.89 0.77 0.81 0.82 0.72 0.60 0.65 0.86 0.94 0.82 0.73 0.76 0.76 0.70 0.64 0.53 0.41 0.33 0.33 0.37 0.41 0.41 0.39 0.39 0.43 0.44", "LAK, whole hole": "0.00 0.00 0.00 0.00 0.00 0.02 0.07 0.15 0.28 0.49 0.80 0.99 1.00 0.90 0.86 0.79 0.62 0.56 0.63 0.61 0.52 0.50 0.63 0.76 0.68 0.58 0.55 0.55 0.53 0.47 0.42 0.35 0.29 0.26 0.27 0.32 0.35 0.34 0.33 0.35 0.38"}, "peaks_in_eV_(and_Mb)": {"r²SCAN, whole hole": "533.8 (1.08), 537.1 (0.66), 539.5 (0.79)", "r²SCAN, half a hole": "533.9 (1.05), 536.8 (0.83), 539.4 (0.95), 541.2 (0.77)", "LAK, whole hole": "533.7 (1.02), 537.1 (0.64), 539.5 (0.76)"}, "edge_eV": {"r²SCAN, whole hole": 532.01, "r²SCAN, half a hole": 531.9, "LAK, whole hole": 531.91}, "mean_energy_eV": {"r²SCAN, whole hole": 538.56, "r²SCAN, half a hole": 538.8, "LAK, whole hole": 538.51}}, "change_from_the_perfect_film_eV": {"edge": {"r²SCAN, whole hole": -0.14, "r²SCAN, half a hole": -0.15, "LAK, whole hole": -0.2}, "mean energy": {"r²SCAN, whole hole": -0.38, "r²SCAN, half a hole": -0.43, "LAK, whole hole": -0.42}}, "run_times": ["r²SCAN ground state, with core levels and field gradients, in VASP, 2 runs (167 to 168 atoms): 420 to 721 s each on 16 vCPUs (AMD EPYC).", "r²SCAN single point with a core hole, and its absorption at that density, in VASP, 2 runs (167 to 168 atoms): 1,451 to 3,146 s each on 16 vCPUs (AMD EPYC).", "r²SCAN single point with half a core hole, and its absorption at that density, in VASP, 2 runs (167 to 168 atoms): 2,098 to 2,244 s each on 16 vCPUs (AMD EPYC).", "LAK single point with a core hole, and its absorption at that density, in VASP, 2 runs (167 to 168 atoms): 1,570 to 2,926 s each on 16 vCPUs (AMD EPYC).", "LAK ground state, with core levels and field gradients, in VASP, 2 runs (167 to 168 atoms): 742 to 786 s each on 16 vCPUs (AMD EPYC)."]}